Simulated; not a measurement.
{"formula": "Cs2LiGeCl5", "space_group": "Cmc2_1", "property": "relaxed structure and formation energy", "method": {"name": "r²SCAN+rVV10", "program": "dft"}, "notes": ["A learned potential took the relaxation's first steps, and DFT finished it. No distortion of lower symmetry was looked for, except any that an order of spins or orbitals brings, so the crystal may be unstable against one.", "The hull is built from a list of measured and predicted phases of these elements, in the same method. Most of those were relaxed by a learned potential and then loosely by DFT, which in a few left the potential's cell as it was.", "A label such as Cs1 counts that element's sites, in the structure's order.", "The formation energy is relative to bcc Cs, bcc Li, diamond Ge and Cl₂ molecules.", "Our list of phases has no other structure of this formula, so none was compared.", "The gap of a halide in r²SCAN+rVV10 is typically 25 to 35% too narrow, by our tests."], "values": {"formation_energy_eV_per_atom": -1.82, "energy_above_hull_meV_per_atom": 61, "cohesive_energy_eV_per_atom": 3.35, "band_gap_eV": 3.13, "gap_is_direct": false, "least_direct_gap_eV": 3.48, "density_g_per_cm3": 3.2, "volume_Å3_per_atom": 30.14, "magnetic_order": "none", "dimensions_of_bonding": 3, "is_polar": true, "nearest_neighbours_Å": {"Li–Cl": 2.28, "Ge–Cl": 2.39, "Cs–Cl": 3.32}, "neighbours": {"Cs1": "8 Cl at 3.33 to 3.77 Å", "Cs2": "8 Cl at 3.32 to 3.70 Å", "Li": "4 Cl (1 at 2.28, 2 at 2.39 and 1 at 2.62 Å) [LiCl₄ tetrahedron, uneven bonds, angles 99 to 120°]", "Ge": "6 Cl (1 at 2.39 and 5 at 2.71 to 3.01 Å) [GeCl₆ octahedron, uneven bonds, angles 81 to 100°]", "Cl1": "2 Li at 2.39 Å (120° apart), 1 Ge at 3.01 Å and 2 Cs at 3.59 and 3.63 Å", "Cl2": "2 Ge at 2.71 Å (100° apart) and 3 Cs (1 at 3.44 and 2 at 3.45 Å)", "Cl3": "1 Li at 2.62 Å, 2 Ge at 2.77 Å and 3 Cs (1 at 3.70 and 2 at 3.77 Å)", "Cl4": "1 Ge at 2.39 Å and 4 Cs (2 at 3.45 and 2 at 3.54 Å)", "Cl5": "1 Li at 2.28 Å and 4 Cs (2 at 3.32 and 2 at 3.33 Å)"}, "shortest_distances_of_other_pairs_Å": {"Li–Ge": 3.6}, "lowest_mixture_of_other_formulas": [{"formula": "CsGeCl3", "space_group": "R3m", "share_of_atoms": 0.556, "formation_energy_eV_per_atom": -1.599, "structure_is_from": "the Materials Project"}, {"formula": "Cs3Li2Cl5", "space_group": "Imm2", "share_of_atoms": 0.37, "formation_energy_eV_per_atom": -2.257, "structure_is_from": "the Materials Project"}, {"formula": "LiCl", "space_group": "Fm-3m", "share_of_atoms": 0.074, "formation_energy_eV_per_atom": -2.126, "structure_is_from": "the Materials Project"}], "energy_above_that_mixture_meV_per_atom": 61}, "structure": {"cell": {"a": 4.143, "b": 19.417, "c": 13.486}, "sites": [["Cs", "4a", 0, 0.1009, 0], ["Cs", "4a", 0, 0.1302, 0.3912], ["Li", "4a", 0, 0.4344, 0.2252], ["Ge", "4a", 0, 0.213, 0.6725], ["Cl", "4a", 0, 0.06, 0.6374], ["Cl", "4a", 0, 0.2754, 0.0446], ["Cl", "4a", 0, 0.3109, 0.3045], ["Cl", "4a", 0, 0.3355, 0.6926], ["Cl", "4a", 0, 0.4975, 0.3679]], "relaxed_in": "r²SCAN+rVV10", "before_relaxation": {"source": "a calculated one from the Alexandria database", "space_group": "Cmc2_1", "cell": {"a": 4.258, "b": 19.771, "c": 13.96}, "sites": [["Cs", "4a", 0, 0.1028, 0], ["Cs", "4a", 0, 0.1276, 0.3819], ["Li", "4a", 0, 0.4322, 0.2288], ["Ge", "4a", 0, 0.2104, 0.6648], ["Cl", "4a", 0, 0.0639, 0.6432], ["Cl", "4a", 0, 0.2802, 0.0392], ["Cl", "4a", 0, 0.3114, 0.2909], ["Cl", "4a", 0, 0.3346, 0.6863], ["Cl", "4a", 0, 0.4944, 0.3707]]}}, "notes_on_the_results": {"notes": ["Through its 4 Cl, Li shares edges with 2 Ge, and corners with 2 Li (Li–Cl–Li 120°). Through its 6 Cl, Ge shares edges with 2 Li and 2 Ge. That count leaves out Cs.", "No moments survive from a start with parallel spins.", "The band gap is indirect, from a point near k = (0.33, 0.86, 0) to the zone-boundary point k = (0, 1, 0). The least direct gap lies at the zone-boundary point k = (0, 1, 0). Here k is in the reciprocal axes of the conventional cell."], "on_the_method": {"known_error": "On compounds with a large volume per atom in our tests, it missed measured formation enthalpies by 0.06 eV per atom and volumes by 1.7% on average. Its competing phases and elements may have used any of our builds. Put on one zero, their energies agreed within 0.13 meV per atom in nine of ten, but about one magnetic run in fifty ended in another state."}}, "run_times": {"relaxation_and_ground_state": ["The learned potential PET-MAD, first guess at the structure, which DFT may not use (18 atoms): 9 s on 4 vCPUs (AMD EPYC).", "r²SCAN+rVV10 single point (18 atoms, 20 k-points, spin-polarised): 37 s on 4 vCPUs (Intel Xeon).", "r²SCAN+rVV10 single point (18 atoms, 80 k-points): 15 s on 16 vCPUs (Intel Xeon).", "r²SCAN+rVV10 relaxation (18 atoms, 20 k-points, 6 steps): 24 s on 16 vCPUs (Intel Xeon).", "r²SCAN+rVV10 single point with band energies, 3 runs (18 atoms, 20 k-points): from 9 s (bands at 27 k-points) to 25 s (bands at 55 k-points) on 16 vCPUs (Intel Xeon), summing to 50 s.", "Together these used 27 vCPU-minutes."]}}